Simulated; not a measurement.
{"formula": "LaCo3SiB", "space_group": "P6/mmm", "property": "Bader charges", "method": {"name": "r²SCAN, with Bader's analysis of the density", "program": "our DFT code", "known_error": "In our tests on over 100 crystals, our DFT code's and VASP's mean charges of an element differed by 0.01 e in the median, and by about 0.3 e at most, in perchlorates, where our DFT code's match a calculation with all the electrons."}, "notes": ["A Bader charge is not an oxidation state: in a salt it's usually smaller, and in an alloy it also counts how the atoms share the space.", "Our own script averages the atoms' charges, and gives any maximum of the density on a bond between two like atoms of a non-metal or metalloid to those atoms.", "Electrons between the atoms, as in an electride, count as an atom's unless the density has a maximum there.", "The remaining notes are on the crystal's structure and ground state.", "r²SCAN puts the magnetic metals Cr, Fe and Co too low in energy beside many of their compounds, so one that has been made can seem unstable, most of all where that element is among its competing phases."], "caution": "The crystal's structure or ground state is in some doubt; see the notes after the results.", "values": {"mean_charges_e": {"La": 1.36, "Co": -0.28, "Si": -0.03, "B": -0.48}, "mean_basin_volumes_Å3": {"La": 18.3, "Co": 12.1, "Si": 13.2, "B": 8.3}}, "structure": {"cell": {"a": 5.25, "c": 6.378}, "sites": [["La", "1a", 0, 0, 0], ["La", "1b", 0, 0, 0.5], ["Co", "6i", 0.5, 0, 0.2837], ["Si", "2c", "1/3", "2/3", 0], ["B", "2d", "1/3", "2/3", 0.5]], "relaxed_in": "r²SCAN", "starting_structure": "a calculated one, made by putting other elements into a structure from the Materials Project or the Crystallography Open Database and relaxing it with the learned potential PET-OMat"}, "ground_state": {"method": "r²SCAN", "program": "our DFT code", "energy_above_hull_meV_per_atom": 55, "magnetic_order": "antiferromagnetic"}, "notes_on_the_results": {"notes": ["The remaining notes are on the crystal's structure and ground state.", "DFT often gives a metal weak moments that the real one lacks, so this one's may not be real."]}, "run_times": {"this_property": ["Our DFT code, r²SCAN single point with Bader charges (24 atoms, 400 k-points, spin-polarised): 59 s on 16 vCPUs (AMD EPYC)."]}}